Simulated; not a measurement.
{"series": "Fluorite oxides with 4 Eu on cation sites and 2 anion vacancies, in a cell of 32 formula units, stress-free", "what_changes": "the host", "about": "These values are gathered from the members' own records, and the series may have further members that aren't given here. A pair of members is compared in the methods that have both. The methods disagree on it if two put it in opposite orders, each by more than any stated margin, and it's otherwise too close to tell if one is within that margin. Signs are counted likewise. A percentage is null where the mean size is within the margin. Agreement between methods doesn't show that they're right.", "quantities": [{"quantity": "the monoclinic (P2₁/c) phase's energy over the polar phase's, in meV per formula unit", "methods_and_checks": ["DFT, from structures that the learned potential PET-MAD proposed. Each semilocal functional has its own relaxations, and any other method is a single point on those of r²SCAN+rVV10. The nearest checks against measurements follow, for r²SCAN+rVV10. The tetragonal phase's energy over the monoclinic's at 0 K, against the heats of that change in hot HfO2 and ZrO2: 28% too high on 2 values (mark 30%); the change is 98% off. This missed our marks. Whether the dopants with which one lab found a high remanent polarisation (Y, La, Sr, Ba, Nd, Sm and Er) favour polar over monoclinic HfO2, at 6.25%, more than those with a low one (Al, Ga, In, Mg, Co and Ni): 42 of 42 pairs go the right way. This met our marks. The order within either group wasn't tested. Which way HfO2's phases move with more Y, Sr, Ba, Mg or Ce, against experiment: 5 of 6 go the right way. This met our marks. The wrong one is Mg's."], "members": [{"member": "Hf0.5Zr0.5O2", "r²SCAN": -25.3, "PBEsol": -25.3, "LDA": -11.7, "HSE06": -35.2}, {"member": "HfO2", "r²SCAN": -30.5, "PBEsol": -29.3, "LDA": -17.1, "HSE06": -38.5}, {"member": "ZrO2", "note": "Its own record lists a doubt. Of two searches for the stress-free polar phase, before any neutral vacancy was added, the less distorted cell was kept, which lay 17% of the way to another phase or variant. The other, at 44%, was 22 meV per formula unit lower in r²SCAN+rVV10.", "r²SCAN": -35.9, "PBEsol": -36.9, "LDA": -25.2, "HSE06": -46.7}]}, {"quantity": "the tetragonal (P4₂/nmc) phase's energy over the polar phase's, in meV per formula unit", "methods_and_checks": ["DFT, from structures that the learned potential PET-MAD proposed. Each semilocal functional has its own relaxations, and any other method is a single point on those of r²SCAN+rVV10. The nearest checks against measurements follow, for r²SCAN+rVV10. The tetragonal phase's energy over the monoclinic's at 0 K, against the heats of that change in hot HfO2 and ZrO2: 28% too high on 2 values (mark 30%); the change is 98% off. This missed our marks. Whether the dopants with which one lab found a high remanent polarisation (Y, La, Sr, Ba, Nd, Sm and Er) favour polar over monoclinic HfO2, at 6.25%, more than those with a low one (Al, Ga, In, Mg, Co and Ni): 42 of 42 pairs go the right way. This met our marks. The order within either group wasn't tested. Which way HfO2's phases move with more Y, Sr, Ba, Mg or Ce, against experiment: 5 of 6 go the right way. This met our marks. The wrong one is Mg's."], "members": [{"member": "Hf0.5Zr0.5O2", "note": "In r²SCAN+rVV10 the tetragonal cell is nearer to the cubic phase than to the tetragonal one. Its own record lists a doubt. The cell that is listed as tetragonal is so only on average. It has distorted with the cell's own period, and only 62% of the Hf and Zr that could have eight bonds keep them. An undistorted tetragonal phase would lie higher.", "r²SCAN": -19.2, "PBEsol": -24.8, "LDA": -40.6, "HSE06": -19.6}, {"member": "HfO2", "note": "Its own record lists a doubt. The cell that is listed as tetragonal is so only on average. It has distorted with the cell's own period, and only 43% of the Hf and Zr that could have eight bonds keep them. An undistorted tetragonal phase would lie higher.", "r²SCAN": -12.9, "PBEsol": -16.2, "LDA": -28.0, "HSE06": -16.0}, {"member": "ZrO2", "note": "Its own record lists a doubt. Of two searches for the stress-free polar phase, before any neutral vacancy was added, the less distorted cell was kept, which lay 17% of the way to another phase or variant. The other, at 44%, was 22 meV per formula unit lower in r²SCAN+rVV10.", "r²SCAN": -45.8, "PBEsol": -50.3, "LDA": -72.7, "HSE06": -44.0}]}, {"quantity": "the polar phase's gap, in eV", "methods_and_checks": ["DFT, from structures that the learned potential PET-MAD proposed. Each semilocal functional has its own relaxations, and any other method is a single point on those of r²SCAN+rVV10. The gap counts a defect's level. The nearest checks against measurements follow. The HSE06 gap, against a film of Hf0.5Zr0.5O2: 6% too high on 1 value (mark 10%). This met our marks."], "members": [{"member": "Hf0.5Zr0.5O2", "r²SCAN+rVV10": 4.13, "r²SCAN": 4.17, "PBEsol": 3.71, "LDA": 3.7, "HSE06": 5.26}, {"member": "HfO2", "r²SCAN+rVV10": 4.22, "r²SCAN": 4.28, "PBEsol": 3.8, "LDA": 3.79, "HSE06": 5.37}, {"member": "ZrO2", "note": "Its own record lists a doubt. Of two searches for the stress-free polar phase, before any neutral vacancy was added, the less distorted cell was kept, which lay 17% of the way to another phase or variant. The other, at 44%, was 22 meV per formula unit lower in r²SCAN+rVV10.", "r²SCAN+rVV10": 3.93, "r²SCAN": 3.99, "PBEsol": 3.51, "LDA": 3.51, "HSE06": 5.03}], "agreement": {"margin": 0.03, "all methods": {"on_each_member's_sign": {"agree": 3, "disagree": 0}, "on_each_pair's_order": {"agree": 3, "disagree": 0}}, "r²SCAN against r²SCAN+rVV10": {"on_each_member's_sign": {"agree": 3, "disagree": 0}, "on_each_pair's_order": {"agree": 3, "disagree": 0}, "mean_difference": 0.0533, "mean_absolute_difference_as_percent_of_the_mean_size": 1.3, "mean_absolute_difference_in_changes_between_members_as_percent_of_their_mean_size": 6.9}, "PBEsol against r²SCAN+rVV10": {"on_each_member's_sign": {"agree": 3, "disagree": 0}, "on_each_pair's_order": {"agree": 3, "disagree": 0}, "mean_difference": -0.42, "mean_absolute_difference_as_percent_of_the_mean_size": 10.3, "mean_absolute_difference_in_changes_between_members_as_percent_of_their_mean_size": 0.0}, "LDA against r²SCAN+rVV10": {"on_each_member's_sign": {"agree": 3, "disagree": 0}, "on_each_pair's_order": {"agree": 3, "disagree": 0}, "mean_difference": -0.427, "mean_absolute_difference_as_percent_of_the_mean_size": 10.4, "mean_absolute_difference_in_changes_between_members_as_percent_of_their_mean_size": 3.4}, "HSE06 against r²SCAN+rVV10": {"on_each_member's_sign": {"agree": 3, "disagree": 0}, "on_each_pair's_order": {"agree": 3, "disagree": 0}, "mean_difference": 1.13, "mean_absolute_difference_as_percent_of_the_mean_size": 27.5, "mean_absolute_difference_in_changes_between_members_as_percent_of_their_mean_size": 17.2}}}, {"quantity": "the barrier to uniform reversal across the cation planes, in meV per formula unit", "methods_and_checks": ["DFT, from structures that the learned potential PET-MAD proposed. Each semilocal functional has its own relaxations, and any other method is a single point on those of r²SCAN+rVV10. A barrier is its top over the starting state, so it leaves out the larger climb from any lower structure on the way. Barriers have no measured values. The nearest checks against measurements follow, for r²SCAN+rVV10. The steepest slope of a uniform reversal's energy against its polarisation, on the route where it's least, against the coercive fields along c of (111) HfO2 films with Ce, Y or Zr: 7.7 times as large on 5 values (mark 50%). This missed our marks. Films switch by nuclei and moving walls."], "members": [{"member": "Hf0.5Zr0.5O2", "r²SCAN+rVV10": 162.5, "r²SCAN": 170.9, "PBEsol": 160.6, "LDA": 161.3, "HSE06": 188.3}, {"member": "HfO2", "r²SCAN+rVV10": 177.4, "r²SCAN": 186.2, "PBEsol": 173.6, "LDA": 174.0, "HSE06": 201.0}, {"member": "ZrO2", "note": "No value, as the reversed state relaxed to a structure nearer to the tetragonal phase."}], "agreement": {"margin": 2.0, "all methods": {"on_each_member's_sign": {"agree": 2, "disagree": 0}, "on_each_pair's_order": {"agree": 1, "disagree": 0}}, "r²SCAN against r²SCAN+rVV10": {"on_each_member's_sign": {"agree": 2, "disagree": 0}, "on_each_pair's_order": {"agree": 1, "disagree": 0}, "mean_difference": 8.6, "mean_absolute_difference_as_percent_of_the_mean_size": 5.1, "mean_absolute_difference_in_changes_between_members_as_percent_of_their_mean_size": 2.7}, "PBEsol against r²SCAN+rVV10": {"on_each_member's_sign": {"agree": 2, "disagree": 0}, "on_each_pair's_order": {"agree": 1, "disagree": 0}, "mean_difference": -2.85, "mean_absolute_difference_as_percent_of_the_mean_size": 1.7, "mean_absolute_difference_in_changes_between_members_as_percent_of_their_mean_size": 12.8}, "LDA against r²SCAN+rVV10": {"on_each_member's_sign": {"agree": 2, "disagree": 0}, "on_each_pair's_order": {"agree": 1, "disagree": 0}, "mean_difference": -2.3, "mean_absolute_difference_as_percent_of_the_mean_size": 1.4, "mean_absolute_difference_in_changes_between_members_as_percent_of_their_mean_size": 14.8}, "HSE06 against r²SCAN+rVV10": {"on_each_member's_sign": {"agree": 2, "disagree": 0}, "on_each_pair's_order": {"agree": 1, "disagree": 0}, "mean_difference": 24.7, "mean_absolute_difference_as_percent_of_the_mean_size": 14.5, "mean_absolute_difference_in_changes_between_members_as_percent_of_their_mean_size": 14.8}}}, {"quantity": "the barrier on the lowest free path found, in meV per formula unit", "methods_and_checks": ["DFT, from structures that the learned potential PET-MAD proposed. Each semilocal functional has its own relaxations, and any other method is a single point on those of r²SCAN+rVV10. A barrier is its top over the starting state, so it leaves out the larger climb from any lower structure on the way. On a free path the rows of atoms needn't reverse in step, so its barrier depends on the cell's size. The main method is r²SCAN+rVV10. The other methods have only the saddle that is highest in the main one. Barriers have no measured values. The nearest checks against measurements follow, for r²SCAN+rVV10. The steepest slope of a uniform reversal's energy against its polarisation, on the route where it's least, against the coercive fields along c of (111) HfO2 films with Ce, Y or Zr: 7.7 times as large on 5 values (mark 50%). This missed our marks. Films switch by nuclei and moving walls."], "members": [{"member": "Hf0.5Zr0.5O2", "note": "Not every route had a reversed state to search towards.", "r²SCAN+rVV10": 69.4, "r²SCAN": 66.7, "PBEsol": 63.2, "LDA": 68.5, "HSE06": 67.8}, {"member": "HfO2", "note": "Not every route had a reversed state to search towards. Its own record lists a doubt. In PBEsol and LDA no saddle was found near the free path's top, so it has no value there. The structure found as the free path's top lies no higher than an end of its path in HSE06 (43.2 meV per formula unit), so it's no top there, and isn't given as a barrier.", "r²SCAN+rVV10": 47.8, "r²SCAN": 45.5}, {"member": "ZrO2", "note": "No value, for a reason that its own record gives."}], "agreement": {"margin": 2.0, "all methods": {"on_each_member's_sign": {"agree": 2, "disagree": 0}, "on_each_pair's_order": {"agree": 1, "disagree": 0}}, "r²SCAN against r²SCAN+rVV10": {"on_each_member's_sign": {"agree": 2, "disagree": 0}, "on_each_pair's_order": {"agree": 1, "disagree": 0}, "mean_difference": -2.5, "mean_absolute_difference_as_percent_of_the_mean_size": 4.3, "mean_absolute_difference_in_changes_between_members_as_percent_of_their_mean_size": 1.9}}}, {"quantity": "the polarisation that reverses across the cation planes, in μC/cm²", "methods_and_checks": ["DFT, from structures that the learned potential PET-MAD proposed. Each semilocal functional has its own relaxations, and any other method is a single point on those of r²SCAN+rVV10. The nearest checks against measurements follow, for r²SCAN+rVV10. The polarisation by the tetragonal route, against spontaneous ones inferred from Y-doped HfO2 films: 12% off on 3 values (mark 20%). This met our marks. That polarisation, against √3 times the remanent one of (111) HfO2 films with Ce, Y or Zr: 2.1 times as large on 5 values (mark 20%); the changes are 46% off; 2 of 2 go the right way. This missed our marks. A remanent value counts only the part of a film that is polar and switches."], "members": [{"member": "Hf0.5Zr0.5O2", "r²SCAN+rVV10": 69.5, "r²SCAN": 70.0, "PBEsol": 69.7, "LDA": 71.1}, {"member": "HfO2", "r²SCAN+rVV10": 69.2, "r²SCAN": 69.8, "PBEsol": 69.2, "LDA": 70.1}, {"member": "ZrO2", "note": "No value, as the reversed state relaxed to a structure nearer to the tetragonal phase."}], "agreement": {"margin": 0.3, "all methods": {"on_each_member's_sign": {"agree": 2, "disagree": 0}, "on_each_pair's_order": {"agree": 0, "disagree": 0, "too_close_to_tell": 1}}, "r²SCAN against r²SCAN+rVV10": {"on_each_member's_sign": {"agree": 2, "disagree": 0}, "on_each_pair's_order": {"agree": 0, "disagree": 0, "too_close_to_tell": 1}, "mean_difference": 0.55, "mean_absolute_difference_as_percent_of_the_mean_size": 0.8, "mean_absolute_difference_in_changes_between_members_as_percent_of_their_mean_size": null}, "PBEsol against r²SCAN+rVV10": {"on_each_member's_sign": {"agree": 2, "disagree": 0}, "on_each_pair's_order": {"agree": 0, "disagree": 0, "too_close_to_tell": 1}, "mean_difference": 0.1, "mean_absolute_difference_as_percent_of_the_mean_size": 0.1, "mean_absolute_difference_in_changes_between_members_as_percent_of_their_mean_size": null}, "LDA against r²SCAN+rVV10": {"on_each_member's_sign": {"agree": 2, "disagree": 0}, "on_each_pair's_order": {"agree": 0, "disagree": 0, "too_close_to_tell": 1}, "mean_difference": 1.25, "mean_absolute_difference_as_percent_of_the_mean_size": 1.8, "mean_absolute_difference_in_changes_between_members_as_percent_of_their_mean_size": null}}}]}